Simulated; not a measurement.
{"formula": "ScMnGe", "space_group": "P-62m", "property": "dilute substitutional solute", "of": {"solute": "S"}, "method": {"name": "r²SCAN supercell, relaxed in a fixed cell and corrected for its strain", "program": "dft", "known_error": "In pure non-magnetic metals, plain r²SCAN missed 22 measured heats of solution by 0.13 eV on average and up to 0.5, 32 changes of volume by 0.6 Å³ and up to 3.8, with transition metals' the worst, and 18 bindings with a vacancy by 0.07 eV and up to 0.2, and all three heats at saturation were 0.3 to 0.7 eV too high; no compound was checked; no magnet was checked in this functional."}, "notes": ["One atom of S took the place of one of Ge or Mn or Sc in an antiferromagnetic supercell of 72 atoms that repeats every 10.4 Å, and the atoms were relaxed in the fixed cell. Each of nine unlike sites was calculated.", "An element's sites are numbered in the order in which the structure lists them.", "The remaining notes are on the crystal's structure and ground state.", "r²SCAN can give a metal moments that are too large, or that the real one lacks, and can choose the wrong order.", "r²SCAN's large moments on Mn made several metals' volumes over 5% too large in our tests."], "caution": "Some of these results are doubtful; see the notes after them.", "values": {"replaces": "Ge", "site": ["Ge", "2d", "1/3", "2/3", 0.5], "heat_of_solution_from_its_element_eV": -2.24, "chemical_potential_of_the_replaced_atom_for_that_heat_from_its_element_eV": -1.44, "heat_of_solution_at_saturation_eV": 1.41, "change_of_volume_Å3_per_solute_atom": -5.9}, "structure": {"cell": {"a": 6.725, "c": 3.966}, "sites": [["Sc", "3f", 0.4185, 0, 0], ["Mn", "3g", 0.7583, 0, 0.5], ["Ge", "1a", 0, 0, 0], ["Ge", "2d", "1/3", "2/3", 0.5]], "relaxed_in": "r²SCAN", "starting_structure": "a calculated one from the Materials Project"}, "ground_state": {"method": "r²SCAN", "program": "dft", "energy_above_hull_meV_per_atom": 0, "magnetic_order": "antiferromagnetic"}, "notes_on_the_results": {"notes": ["Its heat of solution on Ge2 is −2.24 eV, counted from orthorhombic S₈ (space group Fddd), so dissolving it gives off heat. That is for the growth of the host that favours the solute most, with a chemical potential, counted from the element at 0 K, of −1.44 eV for Ge, in equilibrium with elemental Mn and solid Sc₅Ge₃ from the Materials Project. The heat would be −2.23 eV on Ge2, −1.99 eV on Ge1, 0.00 eV on Mn, 0.00 eV on Mn, 0.18 eV on Mn, 0.65 eV on Sc, 0.68 eV on Sc and 0.91 eV on Sc, in the growth that favours each. So those differences needn't be site preferences. The S prefers the site of Ge2 to that of Mn by 2.50 eV where the host is grown poorest in Ge, the site of Ge2 to that of Mn by 0.96 eV where it is poorest in Mn, and the site of Ge2 to that of Mn by 1.01 eV where it is poorest in Sc. At saturation the heat on Ge2 is 1.41 eV, with chemical potentials, counted from the elements at 0 K, of −3.05 eV for S and −0.84 eV for Ge, in equilibrium with elemental Mn and solid Sc₃GeS₂ from Alexandria. That heat depends on how stable solid Sc₃GeS₂ really is, for which only a predicted structure was used. The higher the heat at saturation, the less dissolves.", "With the S on Ge2, relaxing moves the nearest atoms: 3 Mn by 0.01 Å outwards on average; 6 Sc by 0.02 Å inwards on average. The S ends 0.13 Å off the site, and as nearest neighbours has 3 Mn at 2.50 to 2.85 Å and 6 Sc at 2.75 to 2.87 Å. By the cell's stress and the host's bulk modulus, each atom of S would shrink the crystal by 5.9 Å³, or 34% of a mean atom's volume. The S itself has next to no moment. The cell has a net moment of 1.16 μB.", "On Ge2 the S would change the volume by −6.7 Å³, and has 3 Mn at 2.55 to 2.65 Å and 6 Sc at 2.79 to 2.82 Å. On Ge1 it would change the volume by −5.5 Å³, and has 6 Mn at 2.52 to 2.55 Å and 3 Sc at 2.68 to 2.78 Å. On Mn it would change the volume by +10.6 Å³, ends 0.92 Å off the site, and has 1 Ge at 2.26 Å and 4 Sc at 2.58 to 2.69 Å. On Mn it would change the volume by +10.2 Å³, ends 0.88 Å off the site, and has 1 Ge at 2.28 Å and 4 Sc at 2.59 to 2.63 Å. On Sc it would change the volume by +8.6 Å³, ends 1.19 Å off the site, and has 2 Mn at 2.29 Å and 2 Sc at 2.57 to 2.66 Å.", "No site between the atoms was calculated. Each cell was relaxed again after the S had been pushed 0.3 Å off its place, so that no symmetry could hold it. That lowered the cell's energy by 0.05 eV for the lone S on Sc, and the results above are for that form. A lower form may still have been missed. Zero-point motion and the entropy of vibrations are left out.", "The remaining notes are on the crystal's structure and ground state.", "In its magnetic order, a distortion strains the crystal by up to 0.4% and shifts atoms by up to 0.03 Å, which is averaged out in the structure that is given."]}, "run_times": {"this_property": ["Choice of a supercell: 3 s on 16 vCPUs (AMD EPYC).", "r²SCAN single point (18 atoms, 512 k-points, spin-polarised): 79 s on 16 vCPUs (AMD EPYC).", "r²SCAN single point, 12 runs (spin-polarised): from 63 s (18 atoms, 512 k-points) to 12 min (72 atoms, 128 k-points) on 16 vCPUs, summing to 95 min.", "r²SCAN relaxation in a fixed cell, 28 runs (72 atoms, 18 k-points, spin-polarised): from 2.7 min (4 steps) to 6.5 min (13 steps) on 16 vCPUs (AMD EPYC), summing to 1.9 h.", "Together these used 56 vCPU-hours.", "Its runs, timed or not, include those on the perfect crystal, but not any shared ones behind its elements' energies and its competing phases."]}}